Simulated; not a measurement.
{"formula": "La2Co5Ga4", "space_group": "Fmmm", "property": "magnetic ordering temperature, exchange couplings and magnons", "method": {"name": "r²SCAN linear response, with a classical Monte Carlo", "program": "The DFT code and UppASD 6.0.2"}, "notes": ["The spins are turned slightly, with all the electrons free to relax, and the energy is mapped on E = −Σ J e·e over pairs of unit vectors, so a positive J favours parallel spins.", "The model leaves out anisotropy, which can hold a collinear order against a small gain.", "The Curie–Weiss temperature is much rougher than an ordering temperature, and can have the wrong sign where couplings compete.", "A coupling's neighbours are the number of such pairs that an atom of its first site has, on average.", "An element's sites are numbered as they come in the structure.", "The remaining notes are on the crystal's structure and ground state.", "r²SCAN puts the magnetic metals Cr, Fe and Co too low in energy beside many of their compounds, so one that has been made can seem unstable, most of all where that element is among its competing phases.", "r²SCAN can give a metal moments that are too large, or that the real one lacks, and can choose the wrong order."], "caution": "Some of these results are doubtful; see the notes after them.", "values": {"curie_temperature_K": null, "mean_field_temperature_K": null, "curie_weiss_temperature_K": 161, "model_keeps_the_order": false, "magnon_bandwidth_meV": null, "mean_spins_with_what_they_induce_μB": {"Co1": 1.13, "Co2": 1.1, "Co3": 1.04}, "chief_couplings": [{"pair": "Co2–Co2", "distance_Å": 2.75, "neighbours": 2, "spins": "parallel", "J_meV": 37.1}, {"pair": "Co2–Co2", "distance_Å": 5.49, "neighbours": 2, "spins": "parallel", "J_meV": 8.5}, {"pair": "Co3–Co3", "distance_Å": 2.75, "neighbours": 2, "spins": "parallel", "J_meV": 24.3}, {"pair": "Co1–Co2", "distance_Å": 2.79, "neighbours": 4, "spins": "opposed", "J_meV": -18.0}, {"pair": "Co1–Co2", "distance_Å": 4.78, "neighbours": 4, "spins": "opposed", "J_meV": -3.3}, {"pair": "Co2–Co3", "distance_Å": 3.55, "neighbours": 2, "spins": "parallel", "J_meV": 32.5}, {"pair": "Co1–Co3", "distance_Å": 4.51, "neighbours": 8, "spins": "opposed", "J_meV": -4.1}]}, "structure": {"cell": {"a": 5.493, "b": 9.692, "c": 14.199}, "sites": [["La", "8i", 0, 0, 0.3688], ["Co", "4a", 0, 0, 0], ["Co", "8e", 0.25, 0.25, 0], ["Co", "8f", 0.25, 0.25, 0.25], ["Ga", "16m", 0, 0.1583, 0.1283]], "relaxed_in": "r²SCAN", "starting_structure": "a guess, made by putting other elements into a known structure and scaling its cell"}, "ground_state": {"method": "r²SCAN", "program": "dft", "energy_above_hull_meV_per_atom": 187, "magnetic_order": "ferrimagnetic"}, "notes_on_the_results": {"notes": ["In this calculation it is a metal. The moment on La (0.16 μB) counts as induced, and not as a spin. Induced moments are by Hirshfeld's partitioning. The spins of Co1 are given the atoms' own moments, by Hirshfeld's partitioning, since the DFT code's figure for the moment that turns with each is much smaller, or of the other sign. The magnons depend on that choice, and are rough.", "All of one atom's couplings add up to: Co1 +133, Co2 +169, Co3 +132 meV. In such a sum each counts as positive where it favours this order. The model fades them out between 12 and 24 Å, and each sum is of the faded ones, though the chief couplings are given whole. In the model, parallel spins lie 51 meV per spin above this order, with the structure held.", "Cooled in UppASD, the model ends in a spiral or canted state, 1.8 meV per spin below this order. That gain is 2.4% of the cooled state's energy. In that state the Co1–Co2 pairs at 2.79 Å that are opposed in this order have a mean cosine of −0.72, and the Co2–Co3 pairs at 6.61 Å that are parallel in this order have a mean cosine of −0.07.", "In a classical Monte Carlo (UppASD) the cooled state orders at 417 K, against 638 K in mean field. Since that state isn't the collinear order that was calculated, neither of its temperatures is given as a value. Couplings from small turns may not hold so far from the calculated order, so they suggest only that turning some spins would lower it. Moments this small change their size as they turn, which the model leaves out, so the temperatures may be wrong by a factor of two or more. In a ferrimagnet the Curie–Weiss temperature describes only the susceptibility far above the transition, and says little about the transition itself.", "The response is on a k-mesh of 600 points, with a smearing of 0.1 eV.", "A metal's distant couplings converge slowly. In our test on 142 metals of up to 16 atoms, by the force theorem, a k-mesh 1.5 times as fine, with the couplings faded out by 36 Å, changed the mean-field temperature by a median 1%. It changed those stiffnesses and magnon speeds that we would give as values by a median 3%, and one in ten by over 14%, and it reversed the order's stability against small turns in 9 of the metals."]}, "run_times": {"this_property": ["r²SCAN single point (11 atoms, 5×5×5 k-mesh, spin-polarised, light settings): 31 s on 4 vCPUs (Intel Xeon).", "r²SCAN single point with exchange couplings (11 atoms, 600 k-points, spin-polarised): 13 min on 16 vCPUs (Intel Xeon).", "UppASD, classical Heisenberg Monte Carlo temperature scan with the model's ground state (5 spins and 3,753 couplings per cell, supercells of some thousands of spins): 6.9 min on 4 vCPUs (AMD EPYC).", "Together these used 4.0 vCPU-hours."]}}